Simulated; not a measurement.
{"formula": "MnPt6Cu", "space_group": "Fm-3m", "property": "magnetic ground state among collinear orders", "method": {"name": "r²SCAN", "program": "dft", "known_error": "On metals of V to Ni other than oxides and halides in our tests, it told rightly whether a magnet has a net moment or is an antiferromagnet in 82 of 96, made strong magnets' net moments 14% too large on average, and gave moments to 13 of 22 that have no magnetic order. Its competing phases and elements may have used any of our builds. Put on one zero, their energies agreed within 0.13 meV per atom in nine of ten, but about one magnetic run in fifty ended in another state."}, "notes": ["The moments are spins alone, and a site's is that within a sphere whose radius is about 0.4 of its atom's shortest bond.", "The values with spin–orbit coupling rest on a further run, with no atom moved and the spins started along c. All the others leave it out.", "Plain r²SCAN's moments in the antiferromagnetic metals that we tested were about right where the measured ones are large, but 1 to 2 μB too high where those are about 2 μB or less. Plain r²SCAN also gives moments, small or large, to many metals that have no magnetic order."], "caution": "Some of these results are doubtful; see the notes after them.", "values": {"magnetic_order": "antiferromagnetic", "kind_of_order_is_decided_in_this_method": true, "net_moment_μB_per_formula_unit": 0.0, "site_moments_μB": {"Mn": [4.07, -4.07]}, "with_spin_orbit": {"sizes_of_spin_moments_μB": {"Mn": 4.05}}, "without_it_on_the_same_k_points": {"sizes_of_spin_moments_μB": {"Mn": 4.08}}, "list_of_orders": [{"order": "the ground state's order (spins opposed in 2/3 of the Mn–Mn pairs at 5.50 Å)", "energy_meV_per_magnetic_atom": -95}, {"order": "spins opposed in half of the Mn–Mn pairs at 5.50 Å", "energy_meV_per_magnetic_atom": -93}, {"order": "parallel spins", "energy_meV_per_magnetic_atom": 0}]}, "structure": {"cell": {"a": 7.778}, "sites": [["Mn", "4a", 0, 0, 0], ["Pt", "24d", 0, 0.25, 0.25], ["Cu", "4b", 0.5, 0.5, 0.5]], "relaxed_in": "r²SCAN", "starting_structure": "a calculated one from the Materials Project"}, "ground_state": {"method": "r²SCAN", "program": "dft", "energy_above_hull_meV_per_atom": 15}, "notes_on_the_results": {"notes": ["By their coarse meshes of k-points, the list's energies can be several meV off.", "Another structure of this formula, one from Alexandria in space group P4/mmm, lies 14 meV per atom below the crystal.", "Spins are opposed in 2/3 of the Mn–Mn pairs at 5.50 Å and in none at 7.78 Å. The spins form alternating (100) layers, 3.9 Å apart.", "This is the lowest state found from three collinear starts. The list's distances and energies, per Mn, are from rougher runs with fewer k-points, on the structure relaxed from parallel spins. With the full k-points, and relaxed only where that promised a gain, this state lies 82 meV per Mn below parallel spins. Relaxing this order promised next to no gain, so its structure is the one to which the parallel start relaxed.", "By our own fit to the orders' energies, the Mn–Mn pairs at 5.50 Å favour opposed spins, yet this order has 1/3 of them parallel. So a non-collinear order, which this search leaves out, may be lower."]}}